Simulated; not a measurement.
{"formula": "AgCrTiS4", "space_group": "P1", "property": "orbital make-up of the electronic states", "method": {"name": "r²SCAN, with Löwdin's projections of the states", "program": "our DFT code", "known_error": "In our tests on 61 crystals, our DFT code and VASP agreed within 0.05 eV on a centre and 1 point on a share nine times in ten, but another choice of orbitals often changes a share by 10 to 60% of itself, and typically moves a centre by 0.1 eV, or by 0.3 for an early metal's d and 0.7 for a metal's p."}, "notes": ["Our DFT code projects the states on free atoms' orbitals, made orthogonal by Löwdin's method, and our own script averages over energy, so counts and shares are approximate.", "A shell's centre is the mean energy of the middle 80% of its filled states, over all its element's atoms, and its marks are the means around their 10% and 90% points. Its count includes its share of the bonds, so a formally empty shell has one too.", "The shares of the highest filled and the lowest empty state are means over any states that are degenerate with them. Those within 0.3 eV can differ, since a flatter band nearby can outweigh that state.", "The rest of the states lies in shells that aren't named, such as most elements' outer s, or in no orbital, as between the atoms. Most metals' empty p shells aren't projected on, so their neighbours' counts and shares take in part of that weight.", "The remaining notes are on the crystal's structure and ground state.", "r²SCAN can choose the wrong magnetic order, or give one to a crystal that really has none."], "caution": "The crystal's structure or ground state is in some doubt; see the notes after the results.", "structure": {"cell": {"a": 5.967, "b": 6.929, "c": 13.706, "alpha": 75.42, "beta": 90.79, "gamma": 90.01}, "sites": [["Ag", "1a", 0, 0, 0], ["Ag", "1a", 0.0018, 0.7231, 0.5289], ["Ag", "1a", 0.6274, 0.4698, 0.0295], ["Ag", "1a", 0.6675, 1.2398, 0.5017], ["Cr", "1a", -0.0016, 0.1073, 0.7528], ["Cr", "1a", 0.1363, 0.108, 0.2559], ["Cr", "1a", 0.1373, 0.5998, 0.2562], ["Cr", "1a", 0.4927, 0.8622, 0.7553], ["Ti", "1a", 0.0156, 0.6222, 0.7557], ["Ti", "1a", 0.6384, 0.369, 0.2525], ["Ti", "1a", 0.6024, 0.8637, 0.2607], ["Ti", "1a", 0.4934, 0.333, 0.757], ["S", "1a", 0.2897, 0.9068, 0.1508], ["S", "1a", 0.2935, 0.4061, 0.1518], ["S", "1a", 0.163, 0.3058, 0.8585], ["S", "1a", 0.1684, 0.8069, 0.8613], ["S", "1a", 0.3379, 0.66, 0.6521], ["S", "1a", 0.4661, 0.0536, 0.364], ["S", "1a", 0.4678, 0.5502, 0.3626], ["S", "1a", 0.3245, 0.1582, 0.6481], ["S", "1a", 0.669, 0.0511, 0.8615], ["S", "1a", 0.8003, 0.1478, 0.1525], ["S", "1a", 0.8022, 0.6638, 0.1521], ["S", "1a", 0.6653, 0.5614, 0.8511], ["S", "1a", 0.8195, 0.916, 0.6503], ["S", "1a", 0.9746, 0.3029, 0.3589], ["S", "1a", 0.9683, 0.8072, 0.3499], ["S", "1a", 0.8255, 0.4019, 0.6508]], "relaxed_in": "r²SCAN", "starting_structure": "a calculated one from the Materials Project"}, "values": {"filled_shells": {"Ag 4d": {"electrons_per_atom": 9.8, "centre_eV": -3.29, "lower_mark_eV": -4.7, "upper_mark_eV": -1.6}, "Cr 3d": {"electrons_per_atom": 4.7, "centre_eV": -2.22, "lower_mark_eV": -5.5, "upper_mark_eV": -0.7}, "Ti 3d": {"electrons_per_atom": 2.6, "centre_eV": -3.09, "lower_mark_eV": null, "upper_mark_eV": -1.1}, "S 3p": {"electrons_per_atom": 4.7, "centre_eV": -3.02, "lower_mark_eV": -5.0, "upper_mark_eV": -0.9}}, "shares_within_0.3_eV_of_the_valence_band_top_percent": {"S 3p": 70, "Cr 3d": 13, "Ag 4d": 8, "Ti 3d": 6, "the rest": 3}, "shares_within_0.3_eV_of_the_conduction_band_bottom_percent": {"Ti 3d": 70, "S 3p": 14, "Cr 3d": 9, "Ag 4d": 1, "the rest": 6}, "shares_of_the_highest_filled_state_percent": {"S 3p": 86, "Ag 4d": 6, "Ti 3d": 4, "Cr 3d": 2, "the rest": 2}, "shares_of_the_lowest_empty_state_percent": {"Ti 3d": 75, "S 3p": 15, "Cr 3d": 3, "Ag 4d": 1, "the rest": 6}}, "ground_state": {"method": "r²SCAN", "program": "our DFT code", "energy_above_hull_meV_per_atom": 18, "magnetic_order": "antiferromagnetic"}, "notes_on_the_results": {"notes": ["Part of Ti 3d lies far down, among the s bands, which pull its lower mark down to −8.0 eV, so that isn't given as a value.", "Energies are from the valence-band top, and states are counted down to −12 eV, or −17 for Cr 3d, Ti 3d and S 3p. A shell may have gaps between its marks, so its centre is a mean and needn't be a level. Weight in a distant band can pull a mark far out, and the centre too.", "The remaining notes are on the crystal's structure and ground state.", "The crystal's relaxation moved far from the starting structure.", "Another structure of this formula, one from the Materials Project in space group I2_12_12_1, lies 14 meV per atom below the crystal.", "Without a U, the gap in r²SCAN of a compound with moments on an open d shell can be several times too narrow."]}, "run_times": {"this_property": ["Our DFT code, r²SCAN single point with density of states (56 atoms, 45 k-points, 250-point k-mesh for the density of states, spin-polarised): 70 min on 16 vCPUs (Intel Xeon)."]}}